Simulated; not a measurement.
{"formula": "CaLaMnRuO6", "space_group": "Pc", "property": "relaxed structure and formation energy", "method": {"name": "r²SCAN+U (U = 1.7 eV on Mn)", "program": "dft", "known_error": "On oxides and halides with a U in our tests, it missed measured formation enthalpies by 0.03 eV per atom and volumes by 1% on average. Its competing phases and elements may have used any of our builds. Put on one zero, their energies agreed within 0.13 meV per atom in nine of ten, but about one magnetic run in fifty ended in another state."}, "notes": ["A learned potential took the relaxation's first steps, and DFT finished it. No distortion of lower symmetry was looked for, except any that an order of spins or orbitals brings, so the crystal may be unstable against one.", "The hull is built from a list of measured and predicted phases of these elements, in the same method. Most of those were relaxed by a learned potential and then loosely by DFT, which in a few left the potential's cell as it was.", "The energies of the metals with a U, and of O₂, F₂ and Cl₂, each have a shift that is fitted to measured formation enthalpies.", "A label such as O1 counts that element's sites, in the structure's order.", "Our list of phases has no other structure of this formula, so none was compared.", "The calculation leaves out spin–orbit coupling, which is strong on Ru, and can change or remove the moments, and with them the order and any gap.", "r²SCAN+U can choose the wrong magnetic order, or give one to a crystal that really has none."], "caution": "Some of these results are doubtful; see the notes after them.", "structure": {"cell": {"a": 5.502, "b": 5.668, "c": 9.562, "beta": 125}, "sites": [["Ca", "2a", 0, 0.1932, 0], ["La", "2a", 0.477, 0.2959, 0.5013], ["Mn", "2a", 0.7345, 0.2491, 0.2492], ["Ru", "2a", 0.2372, 0.2495, 0.7518], ["O", "2a", 0.0889, 0.0342, 0.299], ["O", "2a", 0.3734, 0.4626, 0.1991], ["O", "2a", 0.4757, 0.0501, 0.7056], ["O", "2a", 0.5746, 0.277, 0.9913], ["O", "2a", 0.9092, 0.2181, 0.509], ["O", "2a", 0.994, 0.4416, 0.7982]], "relaxed_in": "r²SCAN+U (U = 1.7 eV on Mn)", "before_relaxation": {"source": "a calculated one from the Materials Project", "space_group": "Pc", "cell": {"a": 5.559, "b": 5.716, "c": 9.663, "beta": 124.94}, "sites": [["Ca", "2a", 0, 0.1943, 0], ["La", "2a", 0.4736, 0.2968, 0.5004], ["Mn", "2a", 0.7334, 0.2484, 0.2491], ["Ru", "2a", 0.2349, 0.2492, 0.7504], ["O", "2a", 0.0909, 0.0353, 0.3025], ["O", "2a", 0.3706, 0.4632, 0.1955], ["O", "2a", 0.4675, 0.0486, 0.6995], ["O", "2a", 0.5755, 0.2805, 0.9892], ["O", "2a", 0.9001, 0.2166, 0.5093], ["O", "2a", 0.9963, 0.4441, 0.8005]]}}, "values": {"formation_energy_eV_per_atom": -2.583, "energy_above_hull_meV_per_atom": 4, "band_gap_eV": 0.25, "gap_is_direct": true, "least_direct_gap_eV": 0.25, "density_g_per_cm3": 5.86, "volume_Å3_per_atom": 12.21, "magnetic_order": "ferrimagnetic", "kind_of_order_is_decided_in_this_method": true, "net_moment_μB_per_formula_unit": 2.0, "dimensions_of_bonding": 3, "is_polar": true, "nearest_neighbours_Å": {"Ru–O": 1.96, "Mn–O": 2.09, "Ca–O": 2.34, "La–O": 2.38}, "neighbours": {"Ca": "8 O at 2.34 to 2.76 Å [1 more O at 3.24 Å]", "La": "8 O at 2.38 to 2.77 Å [1 more O at 3.20 Å]", "Mn": "6 O at 2.09 to 2.14 Å [MnO₆ octahedron]", "Ru": "6 O (3 at 1.96, 2 at 1.97 and 1 at 1.98 Å) [RuO₆ octahedron]", "O1 and O3": "1 Ru at 1.96 to 1.97 Å, 1 Mn at 2.10 to 2.11 Å (Ru–O–Mn 151 to 152°), 1 La at 2.40 Å and 2 Ca at 2.58 to 2.76 Å", "O2 and O6": "1 Ru at 1.96 to 1.98 Å, 1 Mn at 2.13 to 2.14 Å, 1 Ca at 2.37 to 2.39 Å and 2 La at 2.65 to 2.77 Å", "O4 and O5": "1 Ru at 1.96 to 1.97 Å, 1 Mn at 2.09 to 2.10 Å, 1 Ca at 2.34 to 2.40 Å and 1 La at 2.38 to 2.49 Å"}, "shortest_distances_of_other_pairs_Å": {"Ca–Mn": 3.19, "Ca–Ru": 3.19, "La–Mn": 3.23, "La–Ru": 3.23, "Ca–La": 3.81, "Mn–Ru": 3.9}, "lowest_mixture_of_other_formulas": [{"formula": "CaRuO3", "space_group": "Pnma", "share_of_atoms": 0.5, "formation_energy_eV_per_atom": -2.164, "structure_is_from": "the Materials Project"}, {"formula": "LaMnO3", "space_group": "Pnma", "share_of_atoms": 0.5, "formation_energy_eV_per_atom": -3.01, "structure_is_from": "the Materials Project"}], "energy_above_that_mixture_meV_per_atom": 4}, "notes_on_the_results": {"notes": ["Through its 8 O, Ca shares faces with 1 Mn and 1 Ru, edges with 4 La, 2 Mn and 2 Ru, and corners with 4 Ca, 2 La, 1 Mn and 1 Ru. Through its 8 O, La shares faces with 1 Mn and 1 Ru, edges with 4 Ca, 2 Mn and 2 Ru, and corners with 2 Ca, 4 La, 1 Mn and 1 Ru. Through its 6 O, Mn shares faces with 1 Ca and 1 La, edges with 2 Ca and 2 La, and corners with 1 Ca, 1 La and 6 Ru. Through its 6 O, Ru shares faces with 1 Ca and 1 La, edges with 2 Ca and 2 La, and corners with 1 Ca, 1 La and 6 Mn.", "The formation energy is relative to fcc Ca, double hcp La, Mn's fitted energy, hcp Ru and O₂'s fitted energy.", "Occupations of the d shells' natural orbitals, out of 1 for each spin, with U = 1.7 eV on Mn: Mn, majority 0.99 × 2, 0.98, 0.93, 0.92 and minority 0.12, 0.11, 0.05 × 2, 0.04.", "The electrons with a U may settle in several states, and this is the lowest that a search found in this cell.", "The band gap is direct, at the zone-boundary point k = (0.5, 0, 0). Both edges of the gap belong to the majority spin. Here k is in the reciprocal axes of the conventional cell.", "The crystal has moments on Ru, which has no U, and in our tests on such compounds so narrow a gap in r²SCAN+U was typically a seventh of HSE06's."]}, "run_times": {"relaxation_and_ground_state": ["The learned potential PET-OMat, first guess at the structure, which DFT may not use (20 atoms): 14 s on 4 vCPUs (AMD EPYC).", "r²SCAN+U single point, 4 runs (20 atoms, spin-polarised): from 19 s (24 k-points, light settings) to 35 s (36 k-points) on 4 vCPUs (AMD EPYC), summing to 1.8 min.", "r²SCAN+U single point, 25 runs (spin-polarised): from 13 s (20 atoms, 120 k-points, light settings) to 68 s (20 atoms, 350 k-points) on 16 vCPUs (AMD EPYC), summing to 12 min.", "r²SCAN+U search for the lowest filling of the orbitals, 2 runs (20 atoms, 12 k-points, spin-polarised, light settings): 35 to 54 s each on 4 vCPUs (AMD EPYC).", "r²SCAN+U relaxation, 4 runs (spin-polarised): from 41 s (20 atoms, 72 k-points, 6 steps) to 68 s (40 atoms, 45 k-points, 7 steps) on 16 vCPUs (AMD EPYC), summing to 3.5 min.", "r²SCAN+U single point with band energies, 4 runs (20 atoms, 150 k-points, spin-polarised): from 27 s (bands at 9 k-points) to 83 s (bands at 166 k-points) on 16 vCPUs (AMD EPYC), summing to 3.2 min.", "Together these used 5.3 vCPU-hours."]}}